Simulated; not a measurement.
{"formula": "VAs2", "space_group": "C2/m", "property": "surface energy and work function", "of": {"face": "(2 0 -1)", "termination": "As, with As at 0.26 Å and V at 0.82 Å beneath it as cut"}, "method": {"name": "r²SCAN on a slab", "program": "dft", "known_error": "In our r²SCAN tests, work functions were 0.2 eV too low on average and up to 0.7 (37 faces of 16 crystals), and five elements' mean surface energies within 21% of measurement; compounds' are untested."}, "notes": ["The surface stress is rough: in our test on one face of a metal, it went from 0.8 to 1.9 N/m with the mesh and the thickness.", "The slab is bare and stoichiometric. A learned potential (PET-OMat) chose its cut and starting positions, from which r²SCAN relaxed it. A reconstruction may have been missed, and no other thickness was tried."], "values": {"surface_energy_J_per_m2": 0.97, "work_function_eV": 5.0, "tensile_surface_stress_averaged_over_directions_N_per_m": 1.0, "outer_atoms_move_out_from_slab_middle_A": {"As": -0.04}}, "structure": {"cell": {"a": 9.031, "b": 3.284, "c": 7.473, "beta": 119.94}, "sites": [["V", "4i", 0.1546, 0, 0.1946], ["As", "4i", 0.1475, 0, 0.5345], ["As", "4i", 0.4038, 0, 0.1039]], "relaxed_in": "r²SCAN", "starting_structure": "a calculated one from the Materials Project", "slab": {"atoms": 18, "thickness_A": 13.4, "surface_cell": {"a": 3.28, "b": 6.73, "gamma": 75.9}}}, "ground_state": {"method": "r²SCAN", "program": "dft", "energy_above_hull_meV_per_atom": 7, "magnetic_order": "none"}, "notes_on_the_results": {"notes": ["The cut breaks 9.3 V–As (2.65 Å) and 4.7 As–As (2.45 Å) bonds per nm², besides 9.3 As–As (2.92 Å) contacts, for the two new faces together."]}, "run_times": {"this_property": ["The learned potential PET-OMat, first guess at the structure, which DFT may not use (6 atoms): 7 s on 4 vCPUs (AMD EPYC).", "The learned potential PET-OMat, screening and relaxations of candidate slabs, 3 runs (at most 112 atoms): from 22 s (1 face) to 1.7 min (13 faces) on 16 vCPUs (Intel Xeon), summing to 2.5 min.", "r²SCAN relaxation in a fixed cell, 3 runs (cell with vacuum): from 17 s (12 atoms, 121 k-points, 5 steps) to 47 s (30 atoms, 55 k-points, 5 steps) on 16 vCPUs (AMD EPYC), summing to 97 s.", "r²SCAN single point, 6 runs: from 16 s (12 atoms, 289 k-points, cell with vacuum) to 60 s (30 atoms, 119 k-points, cell with vacuum) on 16 vCPUs (AMD EPYC), summing to 3.1 min.", "Together these used 1.9 vCPU-hours.", "These runs were for 3 cuts of its faces together."]}}